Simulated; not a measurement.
{"formula": "Sb3AsSe6", "space_group": "P2_1/m", "property": "surface energy and band edges", "of": {"face": "(1 0 -2)", "termination": "Se, with Se at 0.41 Å and SbAsSe3 at 0.81 Å beneath it as cut"}, "method": {"name": "r²SCAN+rVV10 on a slab, with HSE06 for the band edges that are marked so", "program": "dft", "known_error": "In our tests on ten faces, ionisation energies were on average 0.4 eV off in HSE06 and 0.8 in r²SCAN, and up to 1.1 and 1.7 too low (MgO), and seven faces' affinities 0.3 and 0.4 eV off on average, and up to 0.9 and 1.2; the surface energy is untested."}, "notes": ["The band edges given are the crystal's own.", "The surface stress is rough: in our test on one face of a metal, it went from 0.8 to 1.9 N/m with the mesh and the thickness.", "Layers, chains or molecules can stay where the learned potential left them, with forces under the limit, so the outer atoms' moves are unsure.", "The cut breaks 2.2 Sb–Se (3.19 Å) bonds per nm², for the two new faces together.", "The slab is bare and stoichiometric. A learned potential (PET-OMat) chose its cut and starting positions, from which r²SCAN+rVV10 relaxed it, with its middle held. A reconstruction may have been missed.", "The values leave out spin–orbit coupling."], "caution": "Some of these results are doubtful; see the notes after them.", "structure": {"cell": {"a": 11.885, "b": 3.915, "c": 12.497, "beta": 106.19}, "sites": [["Sb", "2e", 0.0604, 0.25, 0.3418], ["Sb", "2e", 0.4304, 0.25, 0.8607], ["Sb", "2e", 0.645, 0.25, 0.5652], ["As", "2e", 0.8254, 0.25, 0.0534], ["Se", "2e", 0.0347, 0.25, 0.8815], ["Se", "2e", 0.2438, 0.25, 0.2669], ["Se", "2e", 0.3849, 0.25, 0.0552], ["Se", "2e", 0.4249, 0.25, 0.604], ["Se", "2e", 0.7478, 0.25, 0.2128], ["Se", "2e", 0.8666, 0.25, 0.5075]], "relaxed_in": "r²SCAN+rVV10", "starting_structure": "a calculated one from the Alexandria database", "slab": {"atoms": 60, "thickness_A": 18.2, "surface_cell": {"a": 3.92, "b": 23.57, "gamma": 90.0}}}, "values": {"surface_energy_J_per_m2": 0.19, "ionisation_energy_eV": 4.91, "electron_affinity_eV": 4.77, "ionisation_energy_hse06_eV": 5.03, "electron_affinity_hse06_eV": 4.64, "work_function_eV": 4.84, "gap_at_face_eV": 0.0, "tensile_surface_stress_averaged_over_directions_N_per_m": 0.0, "outer_atoms_move_out_from_slab_middle_A": {"Se": 0.18}}, "ground_state": {"method": "r²SCAN+rVV10", "program": "dft", "energy_above_hull_meV_per_atom": 44, "magnetic_order": "none"}, "notes_on_the_results": {"notes": ["The face has states of its own at the Fermi level. Moments or a larger reconstruction could open a gap and lower the energy.", "HSE06 was run on a mesh that is coarse for a slab with no gap, so its band edges are less sure.", "The remaining notes are on the crystal's structure and ground state.", "The ground state's band edges weren't searched for again with spin–orbit coupling, so its gap with that may be too wide.", "In r²SCAN+rVV10, a gap as narrow as this crystal's is often half the real one, or less."]}, "run_times": {"this_property": ["The learned potential PET-OMat, first guess at the structure, which DFT may not use (20 atoms): 14 s on 4 vCPUs (AMD EPYC).", "The learned potential PET-OMat, screening and relaxations of candidate slabs, 3 runs (at most 128 atoms): from 56 s (1 face) to 8.7 min (13 faces) on 16 vCPUs (AMD EPYC), summing to 11 min.", "r²SCAN+rVV10 relaxation in a fixed cell, 8 runs (cell with vacuum): from 27 s (20 atoms, 12 k-points, 6 steps) to 5.4 min (60 atoms, 12 k-points, 14 steps) on 16 vCPUs (AMD EPYC), summing to 14 min.", "r²SCAN+rVV10 single point, 16 runs: from 13 s (20 atoms, 72 k-points) to 1.7 min (60 atoms, 16 k-points, cell with vacuum) on 16 vCPUs (AMD EPYC), summing to 12 min.", "r²SCAN+rVV10 single point (20 atoms, 10 k-points, cell with vacuum): 33 s on 4 vCPUs (AMD EPYC).", "r²SCAN+rVV10 single point with band energies, 6 runs: from 9 s (20 atoms, 36 k-points, bands at 1 k-point) to 3.4 min (60 atoms, 16 k-points, bands at 21 k-points, cell with vacuum) on 16 vCPUs (AMD EPYC), summing to 9.1 min.", "HSE06 single point with band energies (20 atoms, 36 k-points, bands at 2 k-points): 53 s on 32 vCPUs (AMD EPYC).", "HSE06 single point with band energies, 2 runs (20 atoms, 36 k-points): 63 s (bands at 10 k-points) and 71 s (bands at 9 k-points) on 32 vCPUs (AMD EPYC).", "HSE06 single point, 4 runs (cell with vacuum): from 68 s (20 atoms, 10 k-points) to 3.6 min (40 atoms, 10 k-points) on 16 vCPUs (AMD EPYC), summing to 12 min.", "Together these used 17 vCPU-hours.", "These runs were for 4 cuts of its faces together."]}}